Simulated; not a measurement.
{"formula": "Ca5Ge2N6", "space_group": "C2/c", "property": "effective masses", "method": {"name": "r²SCAN without spin–orbit coupling or phonons, as the bare bands' conductivity masses, averaged over each edge's carriers at 300 K", "program": "The DFT code and BoltzTraP2 26.3.1", "known_error": "In our tests against HSE06 with spin–orbit coupling, r²SCAN's mean masses were 8% off for the electrons of 12 semiconductors and 13% off for the holes of nine, which were mostly too light."}, "notes": ["A carrier's mass is the harmonic mean over directions.", "The distance to the next band is the least at one k-point, among the states within 0.1 eV of the edge.", "Coordinates of k are in the reciprocal axes of the conventional cell.", "The remaining notes are on the crystal's structure and ground state.", "The gap in r²SCAN is typically 20 to 30% too narrow, by our tests."], "values": {"electron_mass_mₑ": 0.33, "electron_masses_by_direction_mₑ": {"along b": 0.29, "at 11° from [101]": 0.33, "at 21° from a": 0.38}, "electron_density_of_states_mass_mₑ": 0.33, "effective_density_of_conduction_states_at_300_K_per_cm3": 4.7e+18, "conduction_bottom_at": "Γ", "distance_to_the_next_conduction_band_eV": 0.91, "hole_mass_mₑ": 1.8, "hole_masses_by_direction_mₑ": {"at 20° from a": 0.91, "at 12° from [101]": 2.1, "along b": 11}, "hole_density_of_states_mass_mₑ": 3.0, "effective_density_of_valence_states_at_300_K_per_cm3": 1.3e+20, "valence_top_at": "zone-boundary point k = (1, 0, 0)", "distance_to_the_next_valence_band_eV": 0.03}, "structure": {"cell": {"a": 10.171, "b": 6.001, "c": 12.987, "beta": 99.45}, "sites": [["Ca", "4e", 0, 0.1219, 0.25], ["Ca", "8f", 0.0753, 0.2466, 0.0055], ["Ca", "8f", 0.1513, 0.4084, 0.7157], ["Ge", "8f", 0.2199, 0.3731, 0.4201], ["N", "8f", 0.0495, 0.4587, 0.3707], ["N", "8f", 0.1522, 0.0286, 0.6553], ["N", "8f", 0.2284, 0.0482, 0.4363]], "relaxed_in": "r²SCAN", "starting_structure": "a calculated one from the Materials Project"}, "ground_state": {"method": "r²SCAN", "program": "dft", "energy_above_hull_meV_per_atom": 14, "magnetic_order": "none"}, "notes_on_the_results": {"notes": ["The remaining notes are on the crystal's structure and ground state.", "The crystal lies 14 meV per atom above another structure of this formula, one built by analogy with a form of Ca₅Si₂N₆, in space group C2/m."]}, "run_times": {"this_property": ["r²SCAN single point with band energies, 6 runs (26 atoms, 24 k-points): from 14 s (bands at 43 k-points) to 61 s (bands at 286 k-points) on 16 vCPUs (AMD EPYC), summing to 3.5 min.", "BoltzTraP2, band interpolation and Boltzmann transport (26 atoms, 6 bands, 660 irreducible k-points): 22 s on 4 vCPUs (AMD EPYC).", "Together these used 58 vCPU-minutes."]}}